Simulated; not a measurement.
{"formula": "Na2AcInS4", "space_group": "Imma", "property": "relaxed structure and formation energy", "method": {"name": "r²SCAN", "program": "dft", "known_error": "On compounds other than oxides and halides in our tests, it missed measured formation enthalpies by 0.06 eV per atom and volumes by 1.6% on average."}, "notes": ["A learned potential took the relaxation's first steps, and DFT finished it. No distortion of lower symmetry was looked for, except any that an order of spins or orbitals brings, so the crystal may be unstable against one.", "The values with spin–orbit coupling rest on a further run, with no atom moved. All the others leave it out.", "The hull is built from a list of measured and predicted phases of these elements, in the same method. Most of those were relaxed by a learned potential and then loosely by DFT, which in a few left the potential's cell as it was.", "A label such as Na1 counts that element's sites, in the structure's order.", "Our list of phases has no other structure of this formula, so none was compared.", "Actinium has no stable isotope, so this crystal is radioactive.", "The gap in r²SCAN is typically 20 to 30% too narrow, by our tests."], "values": {"formation_energy_eV_per_atom": -1.54, "energy_above_hull_meV_per_atom": 70, "cohesive_energy_eV_per_atom": 4.03, "band_gap_eV": 1.52, "gap_is_direct": false, "least_direct_gap_eV": 1.56, "density_g_per_cm3": 4.41, "volume_Å3_per_atom": 24.27, "magnetic_order": "none", "formation_energy_with_spin_orbit_eV_per_atom": -1.539, "band_gap_with_spin_orbit_eV": 1.47, "least_direct_gap_with_spin_orbit_eV": 1.53, "dimensions_of_bonding": 3, "is_polar": false, "nearest_neighbours_Å": {"In–S": 2.69, "Na–S": 2.83, "Ac–S": 2.94}, "neighbours": {"Na1": "6 S (2 at 2.83 and 4 at 2.88 Å) [NaS₆ octahedron, angles 84 to 96°]", "Na2": "6 S (2 at 2.98 and 4 at 3.14 Å) [NaS₆ octahedron, angles 78 to 102°]", "In": "6 S (4 at 2.69 and 2 at 2.79 Å) [InS₆ octahedron, angles 85 to 95°]", "Ac": "6 S (4 at 2.94 and 2 at 2.97 Å) [AcS₆ octahedron, angles 84 to 96°]", "S1": "2 In at 2.69 Å, 3 Na (1 at 2.83 and 2 at 3.14 Å) and 1 Ac at 2.97 Å", "S2": "1 In at 2.79 Å, 3 Na (2 at 2.88 and 1 at 2.98 Å) and 2 Ac at 2.94 Å"}, "shortest_distances_of_other_pairs_Å": {"Na–Na": 3.95, "Na–Ac": 3.95, "In–In": 3.95}, "lowest_mixture_of_other_formulas": [{"formula": "NaAcS2", "space_group": "I4_1/amd", "share_of_atoms": 0.5, "formation_energy_eV_per_atom": -2.113, "structure_is_by_analogy": true}, {"formula": "NaInS2", "space_group": "R-3m", "share_of_atoms": 0.5, "formation_energy_eV_per_atom": -1.107, "structure_is_from": "the Materials Project"}], "energy_above_that_mixture_meV_per_atom": 70}, "structure": {"cell": {"a": 7.901, "b": 8.522, "c": 11.531}, "sites": [["Na", "4a", 0, 0, 0], ["Na", "4c", 0.25, 0.25, 0.25], ["In", "4d", 0.25, 0.25, 0.75], ["Ac", "4b", 0, 0, 0.5], ["S", "8h", 0, 0.0356, 0.7561], ["S", "8i", 0.2443, 0.25, 0.9917]], "relaxed_in": "r²SCAN", "before_relaxation": {"source": "a calculated one from the Alexandria database", "space_group": "Imma", "cell": {"a": 7.924, "b": 8.573, "c": 11.611}, "sites": [["Na", "4a", 0, 0, 0], ["Na", "4c", 0.25, 0.25, 0.25], ["In", "4d", 0.25, 0.25, 0.75], ["Ac", "4b", 0, 0, 0.5], ["S", "8h", 0, 0.0363, 0.7554], ["S", "8i", 0.2461, 0.25, 0.9944]]}}, "notes_on_the_results": {"notes": ["Through its 6 S, Na1 shares edges with 6 Na, 4 In and 2 Ac, and corners with 6 Ac. Through its 6 S, Na2 shares edges with 6 Na, 2 In and 4 Ac, and corners with 6 In. Through its 6 S, In shares edges with 6 Na, 2 In and 4 Ac, and corners with 6 Na. Through its 6 S, Ac shares edges with 6 Na, 4 In and 2 Ac, and corners with 6 Na.", "The formation energy is relative to bcc Na, tetragonal In, fcc Ac and orthorhombic S₈.", "No moments survive from a start with parallel spins.", "The band gap is indirect, from a point near k = (0, 0.33, 0) to Γ. At their nearest, the two edges' k-points lie 0.25 Å⁻¹ apart. The least direct gap lies at Γ. Here k is in the reciprocal axes of the conventional cell."]}, "run_times": {"relaxation_and_ground_state": ["The learned potential PET-MAD, first guess at the structure, which DFT may not use (16 atoms): 10 s on 4 vCPUs (Intel Xeon).", "r²SCAN single point, 3 runs (16 atoms): from 14 s (16 k-points) to 67 s (3×3×3 k-mesh, spin-polarised) on 4 vCPUs (Intel Xeon), summing to 2.0 min.", "r²SCAN relaxation (16 atoms, 3×3×3 k-mesh, 8 steps): 2.2 min on 4 vCPUs (Intel Xeon).", "r²SCAN single point with band energies (16 atoms, 3×3×3 k-mesh, bands at 54 k-points): 11 s on 16 vCPUs (Intel Xeon).", "r²SCAN single point with band energies (16 atoms, 3×3×3 k-mesh, bands at 12 k-points): 22 s on 4 vCPUs (Intel Xeon).", "r²SCAN+SOC single point with band energies (16 atoms, 16 k-points, bands at 11 k-points): 69 s on 16 vCPUs (Intel Xeon).", "Together these used 40 vCPU-minutes."]}}